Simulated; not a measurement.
{"fragment": "BHCl", "formula": "BHCl", "face": "Mo(110)", "about": "Part of a network of reactions for the thermal atomic layer deposition of Mo on itself. The slab was cut from the crystal at rev-vdW-DF2's lattice (a = 3.149 Å), and is 6.7 Å thick, with its lowest 50% of atoms held. In rev-vdW-DF2's tests of this slab with Cl, CO and an adatom, a finer k-mesh than the energies' moved an energy of adsorption by up to 0.03 eV (1.5%), a wider cell (where the site was the same) by 0.02 eV (0.8%), and more held layers by 0.02 eV (0.9%), where the percentages are of those energies' mean size. ", "method": "Plane-wave PAW DFT. rev-vdW-DF2 made the structures and vibrations, from starts that learned potentials proposed, and r²SCAN+rVV10, optB88-vdW and RPBE are single points on those structures. optB88-vdW is close kin to rev-vdW-DF2, so their agreement shows little, and RPBE has no dispersion, so it binds large fragments too weakly. A star marks what is adsorbed. Each fragment is alone in its cell on a clean face, where a film that grows is crowded and rough. Energies are electronic, with no zero-point energy unless they say so. The slab is Mo64, with its lowest 32 atoms held, in a cell of 1.12 nm² by 22.5 Å, with a dipole correction. Its k-mesh is 2×2 shifted for structures and 3×3 for energies, which are extrapolated from a Gaussian smearing of 0.2 eV. Each energy had a search for lower electronic states. rev-vdW-DF2's also tested for a magnet, and the other methods have spin only where it found one. Free molecules and solids were relaxed in rev-vdW-DF2 too, in cells and meshes of their own, and each method has one cutoff for them and the slab. Atoms count as bonded within 1.22 times the sum of their covalent radii plus 0.1 Å, and hollows of different stacking aren't told apart. Wavenumbers are with the slab held still, so by the reduced mass the stretch of a bond to one of its atoms is too low, by up to about half where that atom is much the lighter.", "search": "The learned potential PET-MAD relaxed 40 starts, which were made by docking it at random sites. It then tried 16 changes to the lowest. Another learned potential relaxed 96 more starts. DFT relaxed 5 of the proposed structures.", "known_errors": ["Against 9 binding energies of H, O and small molecules on Ru, Rh and Ir, derived from measurements, the mean absolute error was 0.33 eV (29% of the mean size) in rev-vdW-DF2, 0.49 (43%) in r²SCAN+rVV10, 0.33 (29%) in optB88-vdW and 0.29 (25%) in RPBE. In rev-vdW-DF2, all of them were too strong. RPBE's error is mostly that of NH₃ and two alkanes, which it binds too weakly or not at all. In rev-vdW-DF2, 7 differences between them of over 0.2 eV (0.61 on average) were 25% off, and 100% had the right sign. So rev-vdW-DF2 missed our pass mark (0.2 eV and 25%, with differences under 50% off and 85% right in sign). Trends between faces are barely tested. No measured case had a halogen, a precursor or a large ligand, or was on Mo or a compound.", "A random 75 early fragments were searched again, about three times as hard and from another seed. In rev-vdW-DF2 that found a state over 0.1 eV lower (3% of a mean formation energy) in 6 of them, by at most 0.8 eV. The larger ones among them had had about 50 to 65 starts on PET-MAD, where later ones have 112."], "first_starts_that_became_something_else_on_PET-MAD": {"BH* + Cl*": 3}, "formation_energy_eV": {"reaction": "BH3(g) + HCl(g) → BHCl* + 1.5 H2(g)", "rev-vdW-DF2": -2.99, "r²SCAN+rVV10": -3.17, "optB88-vdW": -2.87, "RPBE": -2.33, "range": "0.84 eV, 30% of their mean size (0.30 eV without RPBE)", "signs": "agree"}, "in_rev-vdW-DF2": {"bonded": "B to 4 Mo; H to 1 Mo; Cl to 1 Mo", "bonds_to_the_slab_Å": {"B1–Mo(s)": [2.13, 2.24, 2.71, 2.71], "H2–Mo(s)": [1.95], "Cl3–Mo(s)": [2.75]}, "own_bonds_Å": {"B1–H2": 1.28, "B1–Cl3": 1.82}, "bader_charge_e": -0.73, "bader_charges_e": {"B1": 0.43, "H2": -0.5, "Cl3": -0.65}, "work_function_eV": {"clean": 4.84, "with_it": 4.76}, "d_band_centre_of_the_bonded_atoms_when_clean_eV": -0.21, "largest_move_of_a_slab_atom_Å": 0.1, "wavenumbers_cm-1": "53 85 159 219 368 460 772 1214 1979", "poses_and_their_eV_above_it_on_the_structures_mesh": [["B to 4 Mo; H to 1 Mo; Cl to 1 Mo", 0.0], ["B to 3 Mo; H to 1 Mo; Cl to 2 Mo", 0.24]], "structure_Å": "B1 0.00 0.00 1.54; H2 -0.70 -0.98 1.97; Cl3 0.76 1.07 2.80; Mo(s) -1.78 1.35 0.01; Mo(s) -0.88 -1.24 0.05; Mo(s) 0.98 1.39 0.08; Mo(s) 1.86 -1.23 0.01"}, "run_times": ["a search for a fragment's poses with the learned potential PET-MAD (67 atoms): 134 s on 16 vCPUs (AMD EPYC).", "relaxations with a learned potential, and not DFT (67 atoms): 13 s on one shared H100.", "rev-vdW-DF2 relaxation of a slab, 6 runs (64 to 67 atoms): 29 to 190 s each on 16 vCPUs (AMD EPYC).", "rev-vdW-DF2 single point on a slab, with a search for lower electronic states, 3 runs (64 to 67 atoms): 19 to 375 s each on 16 vCPUs (AMD EPYC).", "r²SCAN+rVV10 single point on a slab, with a search for lower electronic states, 2 runs (64 to 67 atoms): 123 to 178 s each on 16 vCPUs (AMD EPYC).", "optB88-vdW single point on a slab, with a search for lower electronic states, 2 runs (64 to 67 atoms): 37 to 69 s each on 16 vCPUs (AMD EPYC).", "RPBE single point on a slab, with a search for lower electronic states, 2 runs (64 to 67 atoms): 32 to 58 s each on 16 vCPUs (AMD EPYC).", "rev-vdW-DF2 force constants of an adsorbate by finite differences in the DFT code (67 atoms): 339 s on 16 vCPUs (AMD EPYC)."]}